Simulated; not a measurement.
{"formula": "Sm6Co2In", "space_group": "Immm", "property": "orbital make-up of the electronic states", "method": {"name": "r²SCAN, with Löwdin's projections of the states", "program": "our DFT code", "known_error": "In our tests on 61 crystals, our DFT code and VASP agreed within 0.05 eV on a centre and 1 point on a share nine times in ten, but another choice of orbitals often changes a share by 10 to 60% of itself, and typically moves a centre by 0.1 eV, or by 0.3 for an early metal's d and 0.7 for a metal's p."}, "notes": ["Our DFT code projects the states on free atoms' orbitals, made orthogonal by Löwdin's method, and our own script averages over energy, so counts and shares are approximate.", "A shell's centre is the mean energy of the middle 80% of its filled states, over all its element's atoms, and its marks are the means around their 10% and 90% points. Its count includes its share of the bonds, so a formally empty shell has one too.", "Energies are from the Fermi level, and states are counted down to −12 eV, or −17 for Sm 5d, In 5s and In 5p. A shell may have gaps between its marks, so its centre is a mean and needn't be a level. Weight in a distant band can pull a mark far out, and the centre too.", "Densities of states are of both spins, and are converged to about 5%, except beside narrow peaks and in dips. Those at the Fermi level are averaged over about 0.1 eV, so beside a steep edge they take in its tail.", "The rest of the states lies in shells that aren't named, such as most elements' outer s, or in no orbital, as between the atoms. Most metals' empty p shells aren't projected on, so their neighbours' counts and shares take in part of that weight.", "The d shell of Sm is wide enough to take in part of the neighbours' states, so its weight in the filled states and at the Fermi level can be too high.", "These states are calculated without spin–orbit coupling, which would split In 5p.", "The remaining notes are on the crystal's structure and ground state.", "Sm is calculated as trivalent, with its 4f electrons held in the core, so their moment and levels are left out. Its PAW file is pslibrary's, regenerated with an added f projector that was set by agreement with VASP.", "r²SCAN puts the magnetic metals Cr, Fe and Co too low in energy beside many of their compounds, so one that has been made can seem unstable, most of all where that element is among its competing phases.", "r²SCAN can give a metal moments that are too large, or that the real one lacks, and can choose the wrong order."], "structure": {"cell": {"a": 9.471, "b": 9.994, "c": 10.209}, "sites": [["Sm", "8l", 0, 0.2982, 0.2358], ["Sm", "8m", 0.1857, 0, 0.1742], ["Sm", "8n", 0.2854, 0.3179, 0], ["Co", "4g", 0, 0.1646, 0], ["Co", "4i", 0, 0, 0.3914], ["In", "2b", 0, 0.5, 0.5], ["In", "2d", 0.5, 0, 0.5]], "relaxed_in": "r²SCAN", "starting_structure": "a calculated one from the Materials Project"}, "values": {"filled_shells": {"Sm 5d": {"electrons_per_atom": 2.2, "centre_eV": -1.41, "lower_mark_eV": -3.1, "upper_mark_eV": -0.3}, "Co 3d": {"electrons_per_atom": 7.9, "centre_eV": -1.72, "lower_mark_eV": -2.7, "upper_mark_eV": -0.6}, "In 5s": {"electrons_per_atom": 1.2, "centre_eV": -5.63, "lower_mark_eV": -6.2, "upper_mark_eV": -3.4}, "In 5p": {"electrons_per_atom": 2.4, "centre_eV": -1.56, "lower_mark_eV": -3.0, "upper_mark_eV": -0.4}}, "states_at_the_fermi_level_per_eV_per_atom": 0.7, "mean_states_per_eV_per_atom_in_ranges_from_the_fermi_level": {"−1.5 to 0 eV": 1.16, "−0.3 to 0 eV": 0.86, "0 to 0.3 eV": 0.68, "0 to 1.5 eV": 1.15}, "shares_at_the_fermi_level_percent": {"Sm 5d": 64, "Co 3d": 14, "In 5p": 6, "In 5s": 1, "the rest": 15}, "states_at_the_fermi_level_per_eV_per_atom_of_its_element": {"Sm 5d": 0.67, "Co 3d": 0.45, "In 5s": 0.04, "In 5p": 0.36}}, "ground_state": {"method": "r²SCAN", "program": "our DFT code", "energy_above_hull_meV_per_atom": 21, "magnetic_order_without_4f_moments": "antiferromagnetic"}, "notes_on_the_results": {"notes": ["Within 1.5 eV of the Fermi level the density of states, per eV and atom and averaged over about 0.1 eV, is highest (1.56) at +1.05 eV. Within 1.5 eV of the Fermi level it is lowest (0.68) at +0.10 eV."]}, "run_times": {"this_property": ["Our DFT code, r²SCAN single point with density of states (36 atoms, 4×4×4 k-mesh, 7×7×7 k-mesh for the density of states, spin-polarised): 18 min on 16 vCPUs (AMD EPYC)."]}}